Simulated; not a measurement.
{"formula": "In14SnSb", "space_group": "Amm2", "property": "electric field gradients and quadrupole couplings", "method": {"name": "r²SCAN", "program": "dft", "known_error": "In our tests on 74 crystals, 83 quadrupole couplings of various elements lay typically 10% from the measured ones, and within 25% four times in five, though small ones can be far off."}, "notes": ["The gradients are for atoms at rest. Vzz is the tensor's principal value of largest size. A coupling is the size of eQVzz/h, for the isotope's tabulated quadrupole moment Q (Stone, IAEA, INDC(NDS)-0833, 2021). A site's number counts its element's sites in the structure's order.", "Spin–orbit coupling is left out, which can move the gradients at and beside In, Sn and Sb. In our tests it moved some heavy elements' by next to nothing, and Bi's in Bi₂Se₃ by over half.", "The remaining notes are on the crystal's structure and ground state.", "r²SCAN puts grey tin, the reference for Sn, about 0.1 eV per atom too far below white tin, the metal (against the real difference in Mehl et al., arXiv:2010.07168). So a metal's formation energy can be about 0.1 eV too high for each Sn atom, as our fit to measured intermetallics also finds, with a wide scatter. That changes its energy above the hull only where elemental Sn is a competing phase."], "caution": "Some of these results are doubtful; see the notes after them.", "values": {"sites": {"In1": {"Vzz_1e21_V_per_m2": null}, "In2": {"Vzz_1e21_V_per_m2": 2.54, "asymmetry": 0.07, "isotope": "115In", "quadrupole_coupling_size_MHz": 47.5, "highest_NQR_line_MHz": 7.91}, "In3": {"Vzz_1e21_V_per_m2": 1.13, "asymmetry": 0.6, "isotope": "115In", "quadrupole_coupling_size_MHz": 21.1, "highest_NQR_line_MHz": 3.42}, "In4": {"Vzz_1e21_V_per_m2": 2.2, "asymmetry": 0.6, "isotope": "115In", "quadrupole_coupling_size_MHz": 41.0, "highest_NQR_line_MHz": 6.63}, "In5": {"Vzz_1e21_V_per_m2": 3.79, "asymmetry": 0.8, "isotope": "115In", "quadrupole_coupling_size_MHz": 70.7, "highest_NQR_line_MHz": 11.2}, "In6": {"Vzz_1e21_V_per_m2": 2.47, "asymmetry": 0.57, "isotope": "115In", "quadrupole_coupling_size_MHz": 46.1, "highest_NQR_line_MHz": 7.48}, "In7": {"Vzz_1e21_V_per_m2": null}, "Sn": {"Vzz_1e21_V_per_m2": -11.5, "asymmetry": 0.67}, "Sb": {"Vzz_1e21_V_per_m2": -7.26, "asymmetry": 0.68, "Vzz_axis": "along a (towards a neighbouring In)", "isotope": "121Sb", "quadrupole_coupling_size_MHz": 95.4, "highest_NQR_line_MHz": 26.6}}}, "structure": {"cell": {"a": 11.841, "b": 6.43, "c": 11.34}, "sites": [["In", "2a", 0, 0, 0], ["In", "2a", 0, 0, 0.5025], ["In", "4c", 0.2466, 0, 0.2556], ["In", "4c", 0.2458, 0, 0.7541], ["In", "4d", 0, 0.2503, 0.7512], ["In", "4e", 0.5, 0.2567, 0.0146], ["In", "8f", 0.2402, 0.2499, 0.5047], ["Sn", "2b", 0.5, 0, 0.7727], ["Sb", "2b", 0.5, 0, 0.2508]], "relaxed_in": "r²SCAN", "starting_structure": "a calculated one from the Alexandria database"}, "ground_state": {"method": "r²SCAN", "program": "dft", "energy_above_hull_meV_per_atom": 44, "magnetic_order": "none"}, "notes_on_the_results": {"notes": ["In 10²¹ V/m², Vzz comes out as +2.36 (asymmetry 0.31) at In1 and +1.22 (asymmetry 0.42) at In7. That isn't given as a value, since it changes much with the k-points.", "At Sb, a coarser mesh of k-points changes the gradient by 13%.", "By Löwdin's projections, Sb's p orbital along the axis of Vzz holds 1.13 electrons, and the two across it 1.07 each on average. These counts move charge from anions to cations, so they compare only between sites with like neighbours, and to about 0.03 electron. In our tests an imbalance of under 0.2 electron followed the gradient poorly.", "At In2, In3, In4, In5, In6 and Sn, a coarser mesh of k-points may change the gradient by up to a quarter, or by 0.04 × 10²¹ V/m² where it is small.", "The remaining notes are on the crystal's structure and ground state.", "The crystal's relaxation moved far from the starting structure."]}, "run_times": {"this_property": ["r²SCAN single point with electric field gradients, 2 runs (16 atoms): 45 s (256 k-points) and 70 s (500 k-points) on 16 vCPUs (Intel Xeon).", "r²SCAN single point (16 atoms, 540 k-points): 49 s on 16 vCPUs (AMD EPYC).", "Together these used 44 vCPU-minutes."]}}